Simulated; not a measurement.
{"formula": "CaMg8", "space_group": "I4/mmm", "property": "optical response and colour of a metal", "method": {"name": "r²SCAN", "program": "dft", "known_error": "In our tests on 21 metals, its reflectance near 633 nm missed the measured one by 4 percentage points in the median, but by 19 to 28 in copper, TiN and AuAl₂, and in an earlier test by 38 in VN."}, "notes": ["The spectrum is that of independent particles, without local fields or spin–orbit coupling. The free electrons' damping isn't calculated, but taken as 0.1 eV. The transitions between bands are smeared by 0.1 eV, and their lifetimes, which would smooth peaks and dips, are left out.", "A reflectance is a flat surface's at normal incidence, and the colour is that of its mirror reflection in daylight. They and ε are means over polarisations. The film is free-standing and has that mean ε, and the sunlight is AM1.5G. The sphere is far smaller than the wavelength, and a value for a range is a mean over photon energy.", "The lowest plasmon is taken as the first energy at which ε₁ rises through zero with an ε₂ under 2, or under 5 if that zero is sharp. The strongest peak of energy loss can lie far higher. Over 8 eV ε₁ often grazes zero, so the plasmon can be many eV wide, and another zero could have counted. Its energy hasn't been tested against measurement."], "values": {"unscreened_plasma_energy_of_free_electrons_eV": 5.9, "least_unscreened_plasma_energy_over_polarisations_eV": 5.63, "polarisation_of_plasmon_and_onset": "along c", "lowest_plasmon_eV": 10.58, "interband_onset_eV": null, "reflectance_percent": {"450 nm": 85, "550 nm": 86, "633 nm": 86, "650 nm": 86}, "permittivity_at_633_nm": {"ε1": -24, "ε2": 10}, "interband_ε2": {"0.5 eV": 152, "0.75 eV": 100, "1 eV": 48, "1.25 eV": 30, "1.5 eV": 18, "2 eV": 9.1, "3 eV": 3.2, "5 eV": 0.91}, "plasmonic_quality_−ε1/ε2_at_633_nm": 2.4, "colour_CIELAB": {"L*": 94, "a*": 0, "b*": 1, "C*": 1}, "sunlight_absorbed_by_an_opaque_piece_percent": 13, "daylight_through_a_10_nm_film_percent": 29, "width_of_hyperbolic_range_eV": 0.0, "absorption_of_a_small_sphere_in_water_um2_per_um3": {"400 to 700 nm": 9.1, "700 to 1350 nm": 1.6}, "mean_interband_ε2_from_800_to_2500_nm": 65}, "structure": {"cell": {"a": 9.697, "c": 4.676}, "sites": [["Ca", "2a", 0, 0, 0], ["Mg", "8h", 0.3257, 0.3257, 0], ["Mg", "8i", 0.3409, 0, 0]], "relaxed_in": "r²SCAN", "starting_structure": "a calculated one from the Alexandria database"}, "ground_state": {"method": "r²SCAN", "program": "dft", "energy_above_hull_meV_per_atom": 41, "magnetic_order": "none"}, "notes_on_the_results": {"notes": ["The free electrons' plasma energy is 5.90 eV (5.6 across c and 6.4 along c). The plasmon is given for light polarised along c, where the crystal conducts best. With the transitions between bands, the lowest plasmon lies at 10.58 eV, where that polarisation's ε₁ rises through zero and ε₂, with the free electrons' part, is 0.08.", "For light polarised along c, the ε₂ of the transitions between bands is already over 1 at 0.3 eV, the lowest energy that is looked at, so no onset is given. A clear window, in which it stays under 1 just above the plasmon, is looked for only where the plasmon lies under 5 eV.", "At 633 nm, depending on the polarisation, it reflects 87% across c and 85% along c, a contrast of 3 points by the unrounded values.", "Between 0.5 and 5 eV, a small sphere of it in water absorbs with its most prominent peak at 4.99 eV, where its cross-section for each volume is 567 μm² per μm³ and ε is −3.5 + 0.90i. The sphere's plasmon needs ε₁ near −3.5 and a small ε₂."]}, "run_times": {"this_property": ["r²SCAN single point with independent-particle optics (9 atoms, 320 k-points, 80-point k-mesh for the optics, 114 bands, k·p interpolation between the k-points): 86 s on 4 vCPUs (AMD EPYC)."]}}